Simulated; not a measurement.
{"formula": "Na4Np3TaN8", "space_group": "R-3m", "property": "band gap", "method": {"name": "HSE06, without phonons or spin–orbit coupling", "program": "dft", "known_error": "We have no test on such magnets, and in our tests on four magnetic dioxides of actinides HSE06 missed the measured gap by 0.3 eV on average."}, "notes": ["Whether the gap is direct is left open, since the calculated cell is nearly 4 copies of a smaller one, whose bands it folds together.", "HSE06 with spin–orbit coupling isn't set up here for magnets.", "Spin–orbit coupling, which is left out, splits a partly filled f shell, and may change this gap markedly.", "The remaining notes are on the crystal's structure and ground state.", "A partly filled 5f shell has several states in r²SCAN, and a calculation can end in one that is up to 0.1 eV per atom above the lowest, with another gap and another ranking of the magnetic orders. In our tests, r²SCAN's volumes for metals with moments on uranium, plutonium or americium ran from 6% too small to 15% too large.", "The ground state's moments on neptunium are the spins alone, without the orbital moments that spin–orbit coupling brings. The real moments on neptunium, and their order, may be quite different, and in many such metals they vanish.", "DFT can miss strong correlation in the 5f bands of neptunium, so the real states at the Fermi level may be quite different.", "r²SCAN can give a metal moments that are too large, or that the real one lacks, and can choose the wrong order."], "caution": "Some of these results are doubtful; see the notes after them.", "structure": {"cell": {"a": 6.767, "c": 16.906}, "sites": [["Na", "3a", 0, 0, 0], ["Na", "9e", 0.5, 0, 0], ["Np", "9d", 0.5, 0, 0.5], ["Ta", "3b", 0, 0, 0.5], ["N", "6c", 0, 0, 0.2293], ["N", "18h", 0.1595, 0.8405, 0.5626]], "relaxed_in": "r²SCAN", "starting_structure": "a calculated one from the Alexandria database"}, "values": {"band_gap_eV": 1.73, "gap_type": null, "least_direct_gap_eV": null, "band_gap_with_spin_orbit_eV": null}, "ground_state": {"method": "r²SCAN", "program": "dft", "energy_above_hull_meV_per_atom": 39, "band_gap_eV": 0.0, "band_gap_with_spin_orbit_eV": 0.0, "magnetic_order": "ferromagnetic", "kind_of_order_is_decided_in_this_method": false}, "notes_on_the_results": {"notes": ["HSE06's state is the lower of two that were found with the d or f orbitals filled differently, by 7 meV per atom.", "The structure was relaxed as a metal's, since r²SCAN leaves it no gap.", "The remaining notes are on the crystal's structure and ground state.", "The magnetic order is undecided, since the lowest states are too close to rank with confidence.", "The ground state's bands, in r²SCAN, touch or overlap only slightly, and that functional can close a real gap."]}, "run_times": {"this_property": ["HSE06 single point with band energies, 2 runs (16 atoms, 4×4×4 k-mesh, bands at 7 k-points, spin-polarised): 5.8 to 8.8 min each on 16 vCPUs (Intel Xeon).", "PBEsol+U single point, 3 runs (16 atoms, 16 k-points, spin-polarised): 12 to 63 s each on 4 vCPUs (Intel Xeon), summing to 1.9 min.", "PBEsol+U search for the lowest filling of the orbitals (16 atoms, 16 k-points, spin-polarised, light settings): 87 s on 4 vCPUs (Intel Xeon).", "Together these used 4.1 vCPU-hours."]}}